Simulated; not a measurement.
{"formula": "SrAg2S2", "space_group": "P-3m1", "property": "Seebeck coefficient against doping and temperature", "of": {"carriers": "electrons"}, "method": {"name": "Boltzmann equation at a constant relaxation time, on r²SCAN's bands with spin–orbit coupling", "program": "The DFT code and BoltzTraP2 26.3.1", "known_error": "In our only tests with gaps over 1 eV in r²SCAN, on three oxides and TiCoSb, whose gaps reach 2.2 eV, it fell short of all 14 measured coefficients, typically by a third."}, "notes": ["BoltzTraP2 interpolated the bands from 164 k-points that symmetry leaves distinct, and misses further points near the edges by about 2 meV.", "Each mass is that of one parabolic band with as many electrons and the same conductivity or Seebeck coefficient.", "The values without an axis are for grains of all orientations side by side.", "While one sign of carrier conducts, the coefficient depends on how the relaxation time changes with energy, and not on its length. The second set of values has scattering in proportion to the density of states, which in doped crystals missed measurements by more, nearly always falling short, and sometimes had the wrong sign.", "The highest power factor is sought among the dopings of 10¹⁷ to 10²¹ per cm³ that give the coefficient the carriers' own sign, and leave the Fermi level within 0.5 eV of the gap.", "Doping only moves the Fermi level in the static crystal's bands, which is crude at 10²¹ per cm³. Phonon drag and polarons are left out, and whether the crystal can be so doped or so heated isn't calculated.", "The remaining notes are on the crystal's structure and ground state.", "r²SCAN puts Cu's and Ag's filled d levels too high, so such a compound's gap is typically 0.6 to 1.1 eV too narrow, and can close."], "caution": "Some of these results are doubtful; see the notes after them.", "values": {"net_doping_per_cm3": [1e+18, 1e+19, 1e+20, 1e+21], "seebeck_coefficient_microvolt_per_K": {"300 K": [-290, -119, -33, null], "600 K": [-382, -195, -65, null], "900 K": [-439, -248, -96, null]}, "seebeck_coefficient_with_scattering_by_density_of_states_microvolt_per_K": {"300 K": [-238, -79, -11, null], "600 K": [-325, -142, -26, null], "900 K": [-377, -187, -43, null]}, "seebeck_coefficient_by_axis_microvolt_per_K": {"a": {"300 K": [-289, -118, -32, null], "600 K": [-381, -194, -64, null], "900 K": [-437, -246, -94, null]}, "c": {"300 K": [-291, -120, -34, null], "600 K": [-384, -198, -68, null], "900 K": [-442, -251, -99, null]}}, "conductivity_over_relaxation_time_1e18_per_ohm_m_s": {"300 K": [0.13, 1.2, 9.5, null], "600 K": [0.12, 1.2, 9.3, null], "900 K": [0.11, 1.1, 9.0, null]}, "conductivity_over_relaxation_time_by_axis_1e18_per_ohm_m_s": {"a": {"300 K": [0.13, 1.2, 9.1, null], "600 K": [0.12, 1.1, 8.9, null], "900 K": [0.11, 1.1, 8.5, null]}, "c": {"300 K": [0.13, 1.3, 10, null], "600 K": [0.13, 1.2, 10, null], "900 K": [0.12, 1.1, 9.8, null]}}, "undoped_seebeck_coefficient_microvolt_per_K": {"900 K": -466}, "undoped_seebeck_coefficient_with_scattering_by_density_of_states_microvolt_per_K": {"900 K": -678}, "undoped_seebeck_coefficient_by_axis_microvolt_per_K": {"a": {"900 K": -462}, "c": {"900 K": -473}}, "undoped_conductivity_over_relaxation_time_1e18_per_ohm_m_s": {"900 K": 0.0037}, "undoped_conductivity_over_relaxation_time_by_axis_1e18_per_ohm_m_s": {"a": {"900 K": 0.0036}, "c": {"900 K": 0.0039}}, "undoped_carriers_of_each_sign_per_cm3": {"900 K": 2.8e+16}, "fermi_level_above_the_conduction_band_bottom_eV": {"300 K": [-0.02, 0.07, 0.32, null], "600 K": [-0.1, 0.04, 0.31, null], "900 K": [-0.2, -0.01, 0.29, null]}, "conductivity_mass_in_electron_masses": {"300 K": [0.21, 0.23, 0.3, null], "600 K": [0.23, 0.24, 0.3, null], "900 K": [0.25, 0.26, 0.31, null]}, "seebeck_mass_in_electron_masses": {"300 K": [0.2, 0.21, 0.24, null], "600 K": [0.21, 0.21, 0.24, null], "900 K": [0.22, 0.22, 0.25, null]}, "highest_power_factor_over_relaxation_time_1e10_W_per_m_K2_s": {"300 K": 1.8, "600 K": 4.8, "900 K": 8.7}, "doping_at_that_power_factor_per_cm3": {"300 K": 8e+18, "600 K": 2e+19, "900 K": 5e+19}, "seebeck_coefficient_at_that_power_factor_microvolt_per_K": {"300 K": -136, "600 K": -134, "900 K": -135}, "gap_of_these_bands_eV": 1.25}, "structure": {"cell": {"a": 4.282, "c": 7.02}, "sites": [["Ag", "2d", "1/3", "2/3", 0.379], ["Sr", "1a", 0, 0, 0], ["S", "2d", "1/3", "2/3", 0.7603]], "relaxed_in": "r²SCAN", "starting_structure": "a calculated one from the Alexandria database"}, "ground_state": {"method": "r²SCAN", "program": "dft", "energy_above_hull_meV_per_atom": 2, "magnetic_order": "none"}, "notes_on_the_results": {"notes": ["The bands have a gap of 1.25 eV, against a gap of 1.26 eV without spin–orbit coupling.", "Within 0.3 eV of their bottom, the conduction bands have minima at Γ (one valley).", "The undoped values hang on the gap, and the coefficient above all on the assumption that electrons and holes have the same relaxation time. At 900 K they hold only for a perfect crystal, since a real one's defects can outnumber so few carriers. At 300 and 600 K the gap is too wide for the sums to give them.", "A null Seebeck coefficient at one doping is where the Fermi level would lie over 0.5 eV beyond the gap, which wasn't calculated."]}, "run_times": {"this_property": ["r²SCAN+SOC single point with band energies, 2 runs (5 atoms, 108 k-points): 10 s (bands at 93 k-points) and 13 s (bands at 54 k-points) on 16 vCPUs (Intel Xeon).", "r²SCAN+SOC single point with band energies (5 atoms, 108 k-points, bands at 41 k-points): 23 s on 4 vCPUs (Intel Xeon).", "BoltzTraP2, band interpolation and Boltzmann transport (5 atoms, 6 bands, 164 irreducible k-points): 4 s on 4 vCPUs (AMD EPYC).", "BoltzTraP2, band interpolation and search for valleys (5 atoms, 6 bands, 164 irreducible k-points): 3 s on 4 vCPUs (AMD EPYC).", "Together these used 8.1 vCPU-minutes."]}}